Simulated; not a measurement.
{"material": "ScPt on H-terminated diamond(001)", "family": "contacts to diamond", "design": {"semiconductor": "diamond", "face": "(001)", "contact": "ScPt", "termination": "H"}, "name": "ScPt on H-terminated diamond(001)", "semiconductor": "diamond", "semiconductor_face": "(001)", "contact": "ScPt", "contact_structure": "relaxed from COD 1523662", "contact_space_group": "Pm-3m", "spin": "none, so any magnetic order is left out", "terminating_element": "H", "segregated_element": null, "method": "Periodic cells of alternating semiconductor and contact, each with two interfaces and its own orientation of the contact, which takes the strain. The learned potential PET-MAD chose each cell's endings and arrangement. Our DFT code then relaxed all but the semiconductor's middle in r²SCAN (PAW, 480 eV). A barrier joins r²SCAN's Fermi level to the bulk's HSE06 band edges through the electrostatic potential in that middle, with spin–orbit coupling in the valence edge. It and the interface energy are means of the cell's two interfaces. The interface energy is against the bulk semiconductor and the strained contact, whose strain energy is the learned potential's, at the chemical potentials given, which are in the middle of any range that is left free, and against the pure element for any added atoms. That with no reservoir has each cell at the potentials that favour it least, of those that the two crystals allow. A relaxation has settled once its forces are under 0.12 eV/Å and the next step promises under 0.03 eV, or once they are under 0.35 eV/Å and two steps have gained under 0.03 eV.", "check_against_measurements": {"summary": "This method failed its comparison with measurements on such contacts. Against published hole barriers of 38 contacts on bare or terminated diamond, it was 0.62 eV off (root mean square), and 0.31 eV too high on average. The difference between two contacts or terminations was 0.66 eV off, which ties with the 0.67 eV of predicting none. Compounds and interface energies are unchecked. That comparison came before terminated faces were made to keep their order, and a rerun of most of those cases was no better. The calculated gap is 5.30 eV, against a measured 5.47 (as quoted by Baumann and Nemanich, Journal of Applied Physics 83, 2072, 1998). So these values are this method's, and aren't known to be a real contact's.", "properties": {}}, "notes": ["with one cell, the barrier is that of the arrangement found, and another search could give a different one", "every interface is clean and at 0 K; the search lets the outer 3 to 4 Å of each crystal mix, which for a reactive metal can take up most or all of the contact, as that may be only 11 Å thick", "the search is short and can miss the lowest arrangement, and the barriers have no image lowering or band bending", "the k-mesh is shifted to leave out the zone's centre, so states at a band's very edge aren't sampled; a negative barrier means that the Fermi level lies in the band, and its size is rough", "VASP supplied the band edges' small steps from the k-mesh to the true extrema, and the spin–orbit shift", "each face has one terminating atom for each of its outer atoms, and the search favoured arrangements that keep that layer on it under the contact"], "caution": "Some of these results are doubtful; see the notes after them.", "electron_barrier_eV": 4.91, "hole_barrier_eV": 0.39, "hse06_band_gap_eV": 5.3, "interface_energy_J_per_m2": 1.81, "interface_energy_with_no_reservoir_J_per_m2": 2.44, "values_are": "means over the cells", "cells_without_a_result": 0, "barrier_standard_error_eV": 0.14, "barrier_standard_error_is": "from the 0.14 eV by which such a contact's cells usually scatter", "chemical_potentials_against_the_elements_eV": {"C": 0.0, "Sc": -1.32, "Pt": -1.32}, "cells": [{"contact_face": "(100)", "contact_strains_percent": [-3.0, -3.0], "area_angstrom2": 50.7, "formula": "C176H16Pt23Sc20", "electron_barrier_eV": 4.91, "hole_barrier_eV": 0.39, "interface_energy_J_per_m2": 1.81, "k_mesh": [4, 4, 1], "largest_force_eV_per_angstrom": 0.333, "relaxation_settled": true, "thickest_mixed_layer_angstrom": 0.0, "contact_atoms": 43, "contact_atoms_over_3.6_angstrom_from_the_semiconductors": 41, "structure_from_the_learned_potential": {"lattice_angstrom": [[5.035, 5.035, 0.0], [-5.035, 5.035, 0.0], [0.585, 1.095, 38.715]], "species": ["Sc", "Sc", "Sc", "Sc", "Sc", "Pt", "Pt", "Pt", "Pt", "H", "H", "H", "H", "H", "H", "H", "H", "C", "C", "C", "C", "C", "C", "C", "C", "C", "C", "C", "C", "C", "C", "C", "C", "C", "C", "C", "C", "C", "C", "C", "C", "C", "C", "C", "C", "C", "C", "C", "C", "C", "C", "C", "C", "C", "C", "C", "C", "C", "C", "C", "C", "C", "C", "C", "C", "C", "C", "C", "C", "C", "C", "C", "C", "C", "C", "C", "C", "C", "C", "C", "C", "C", "C", "C", "C", "C", "C", "C", "C", "C", "C", "C", "C", "C", "C", "C", "C", "C", "C", "C", "C", "C", "C", "C", "C", "C", "C", "C", "C", "C", "C", "C", "C", "C", "C", "C", "C", "C", "C", "C", "C", "C", "C", "C", "C", "C", "C", "C", "C", "C", "C", "C", "C", "C", "C", "C", "C", "C", "C", "C", "C", "C", "C", "C", "C", "C", "C", "C", "C", "C", "C", "C", "C", "C", "C", "C", "C", "C", "C", "C", "C", "C", "C", "C", "C", "C", "C", "C", "C", "C", "C", "C", "C", "C", "C", "C", "C", "C", "C", "C", "C", "C", "C", "C", "C", "C", "C", "C", "C", "C", "C", "C", "C", "H", "H", "H", "H", "H", "H", "H", "H", "Pt", "Pt", "Pt", "Pt", "Sc", "Sc", "Sc", "Sc", "Sc", "Pt", "Pt", "Pt", "Pt", "Pt", "Sc", "Sc", "Sc", "Sc", "Sc", "Pt", "Pt", "Pt", "Pt", "Pt", "Sc", "Sc", "Sc", "Sc", "Sc", "Pt", "Pt", "Pt", "Pt", "Pt"], "cartesian_positions_angstrom": [[-2.458, 4.108, -13.743], [-1.445, 7.13, -13.738], [1.573, 6.118, -13.734], [0.562, 3.098, -13.731], [4.59, 5.11, -13.729], [0.591, 8.126, -12.309], [-3.452, 6.137, -12.309], [-1.473, 2.094, -12.307], [2.578, 4.086, -12.301], [1.232, 1.257, -9.834], [1.235, 8.809, -9.842], [1.238, 6.307, -9.836], [-1.241, 3.776, -9.838], [-1.228, 8.813, -9.832], [-1.236, 6.303, -9.836], [1.238, 3.786, -9.83], [-1.233, 1.27, -9.834], [-0.808, 6.297, -8.83], [-0.808, 3.78, -8.832], [0.806, 6.303, -8.832], [0.808, 8.814, -8.832], [0.805, 1.261, -8.819], [-0.803, 8.813, -8.822], [0.807, 3.784, -8.822], [-0.806, 1.266, -8.823], [1.164, 2.523, -8.016], [-3.871, 5.035, -8.018], [-1.164, 5.038, -8.018], [-1.167, 2.526, -8.017], [1.163, 5.046, -8.018], [3.872, 5.039, -8.018], [-1.162, 7.553, -8.016], [1.165, 7.559, -8.019], [-2.519, 5.042, -7.207], [-2.52, 2.52, -7.203], [-2.517, 7.556, -7.207], [2.518, 5.037, -7.208], [-0.001, 5.038, -7.027], [-5.035, 5.038, -7.028], [-0.003, 2.522, -7.03], [0.002, 7.551, -7.026], [2.519, 3.78, -6.278], [2.516, 6.294, -6.279], [-2.517, 3.783, -6.281], [-2.516, 6.299, -6.277], [-0.002, 6.294, -6.172], [0.001, 8.814, -6.178], [0.0, 3.778, -6.178], [0.002, 1.263, -6.178], [-1.274, 6.297, -5.332], [1.272, 3.778, -5.339], [-1.273, 3.778, -5.338], [3.764, 3.778, -5.337], [-3.762, 3.776, -5.339], [1.272, 6.296, -5.335], [3.764, 6.295, -5.34], [-3.762, 6.295, -5.337], [-1.271, 7.557, -4.446], [-1.272, 5.035, -4.448], [3.763, 5.037, -4.449], [-3.762, 5.035, -4.449], [1.272, 2.519, -4.45], [1.273, 7.556, -4.447], [1.272, 5.036, -4.448], [-1.273, 2.518, -4.45], [0.0, 0.0, -3.561], [0.0, 2.518, -3.561], [-2.518, 2.518, -3.561], [-2.518, 5.036, -3.561], [2.518, 2.518, -3.561], [2.518, 5.036, -3.561], [0.0, 5.036, -3.561], [0.0, 7.553, -3.561], [0.0, 1.259, -2.67], [0.0, 3.777, -2.67], [-2.518, 3.777, -2.67], [-2.518, 6.294, -2.67], [2.518, 3.777, -2.67], [2.518, 6.294, -2.67], [0.0, 6.294, -2.67], [0.0, 8.812, -2.67], [-3.777, 3.777, -1.78], [1.259, 1.259, -1.78], [-1.259, 1.259, -1.78], [-1.259, 3.777, -1.78], [-1.259, 6.294, -1.78], [3.777, 3.777, -1.78], [1.259, 3.777, -1.78], [1.259, 6.294, -1.78], [-3.777, 5.036, -0.89], [1.259, 2.518, -0.89], [-1.259, 2.518, -0.89], [-1.259, 5.036, -0.89], [-1.259, 7.553, -0.89], [3.777, 5.036, -0.89], [1.259, 5.036, -0.89], [1.259, 7.553, -0.89], [-2.518, 2.518, 0.0], [-2.518, 5.036, 0.0], [0.0, 0.0, 0.0], [0.0, 2.518, 0.0], [0.0, 5.036, 0.0], [0.0, 7.553, 0.0], [2.518, 2.518, 0.0], [2.518, 5.036, 0.0], [-2.518, 3.777, 0.89], [-2.518, 6.294, 0.89], [0.0, 1.259, 0.89], [0.0, 3.777, 0.89], [0.0, 6.294, 0.89], [0.0, 8.812, 0.89], [2.518, 3.777, 0.89], [2.518, 6.294, 0.89], [-1.259, 1.259, 1.78], [-1.259, 3.777, 1.78], [-3.777, 3.777, 1.78], [1.259, 1.259, 1.78], [1.259, 3.777, 1.78], [1.259, 6.294, 1.78], [-1.259, 6.294, 1.78], [3.777, 3.777, 1.78], [-1.259, 2.518, 2.67], [-1.259, 5.036, 2.67], [-3.777, 5.036, 2.67], [1.259, 2.518, 2.67], [1.259, 5.036, 2.67], [1.259, 7.553, 2.67], [-1.259, 7.553, 2.67], [3.777, 5.036, 2.67], [0.0, 0.0, 3.561], [0.0, 2.518, 3.561], [-2.518, 2.518, 3.561], [-2.518, 5.036, 3.561], [2.518, 2.518, 3.561], [2.518, 5.036, 3.561], [0.0, 5.036, 3.561], [0.0, 7.553, 3.561], [2.516, 6.295, 4.445], [2.516, 3.776, 4.444], [-2.52, 3.776, 4.445], [-2.519, 6.294, 4.442], [-0.002, 8.812, 4.455], [-0.002, 3.777, 4.452], [0.001, 6.294, 4.455], [-0.003, 1.259, 4.46], [1.273, 6.292, 5.343], [-1.274, 3.778, 5.338], [-3.765, 3.776, 5.338], [3.76, 3.78, 5.338], [-1.275, 6.296, 5.338], [1.27, 3.776, 5.338], [3.758, 6.297, 5.342], [-3.762, 6.294, 5.339], [1.271, 7.554, 6.229], [-1.273, 5.036, 6.227], [1.272, 5.032, 6.234], [-1.277, 2.52, 6.229], [3.762, 5.036, 6.228], [-3.762, 5.035, 6.227], [1.271, 2.518, 6.228], [-1.275, 7.555, 6.227], [-0.003, 5.035, 7.068], [-0.002, 7.552, 7.065], [5.035, 5.038, 7.065], [-0.003, 2.519, 7.064], [2.514, 7.557, 7.169], [-2.517, 5.036, 7.167], [2.519, 5.036, 7.171], [2.515, 2.518, 7.168], [-0.005, 6.294, 7.914], [-0.002, 3.776, 7.916], [0.001, 8.813, 7.913], [0.003, 1.262, 7.914], [-2.521, 6.293, 8.092], [2.516, 6.298, 8.092], [2.519, 3.776, 8.094], [-2.517, 3.778, 8.094], [1.161, 6.298, 8.899], [-1.169, 6.294, 8.901], [-1.165, 8.815, 8.902], [1.164, 3.774, 8.902], [-1.164, 1.258, 8.9], [1.165, 1.258, 8.904], [-1.166, 3.779, 8.907], [1.164, 8.813, 8.905], [-0.816, 5.039, 9.72], [-4.222, 5.037, 9.716], [0.798, 5.036, 9.703], [0.802, 7.555, 9.714], [0.808, 2.515, 9.712], [4.239, 5.036, 9.704], [-0.808, 2.517, 9.714], [-0.812, 7.554, 9.708], [-1.247, 5.047, 10.726], [1.223, 5.038, 10.712], [-3.793, 5.032, 10.726], [-1.246, 2.516, 10.714], [-1.24, 7.552, 10.715], [1.232, 7.562, 10.72], [1.235, 2.513, 10.724], [3.809, 5.04, 10.717], [2.152, 2.175, 13.181], [0.148, 6.22, 13.178], [3.136, 5.202, 13.188], [-3.888, 4.209, 13.191], [-1.878, 5.21, 14.611], [1.135, 4.202, 14.608], [0.132, 1.178, 14.609], [-0.874, 8.222, 14.624], [2.142, 7.218, 14.619], [-3.921, 4.24, 16.452], [0.166, 6.24, 16.464], [-0.875, 3.189, 16.306], [3.126, 5.164, 16.452], [2.169, 2.156, 16.453], [-0.866, 8.221, 18.11], [-1.867, 5.204, 18.08], [2.151, 7.221, 18.081], [1.134, 4.191, 18.084], [0.124, 1.179, 18.081], [-3.876, 4.203, 19.798], [0.148, 6.208, 19.854], [-0.882, 3.195, 19.742], [3.14, 5.196, 19.8], [2.153, 2.18, 19.799], [-0.86, 8.216, 21.514], [-1.864, 5.205, 21.512], [2.152, 7.214, 21.514], [1.133, 4.192, 21.513], [0.132, 1.177, 21.482], [-3.86, 4.243, 23.14], [0.15, 6.21, 23.287], [-0.901, 3.148, 23.143], [3.191, 5.161, 23.141], [2.118, 2.211, 23.145]]}, "structure_relaxed_in_r2scan": {"lattice_angstrom": [[5.035, 5.035, 0.0], [-5.035, 5.035, 0.0], [0.574, 1.092, 38.657]], "species": ["Sc", "Sc", "Sc", "Sc", "Sc", "Pt", "Pt", "Pt", "Pt", "H", "H", "H", "H", "H", "H", "H", "H", "C", "C", "C", "C", "C", "C", "C", "C", "C", "C", "C", "C", "C", "C", "C", "C", "C", "C", "C", "C", "C", "C", "C", "C", "C", "C", "C", "C", "C", "C", "C", "C", "C", "C", "C", "C", "C", "C", "C", "C", "C", "C", "C", "C", "C", "C", "C", "C", "C", "C", "C", "C", "C", "C", "C", "C", "C", "C", "C", "C", "C", "C", "C", "C", "C", "C", "C", "C", "C", "C", "C", "C", "C", "C", "C", "C", "C", "C", "C", "C", "C", "C", "C", "C", "C", "C", "C", "C", "C", "C", "C", "C", "C", "C", "C", "C", "C", "C", "C", "C", "C", "C", "C", "C", "C", "C", "C", "C", "C", "C", "C", "C", "C", "C", "C", "C", "C", "C", "C", "C", "C", "C", "C", "C", "C", "C", "C", "C", "C", "C", "C", "C", "C", "C", "C", "C", "C", "C", "C", "C", "C", "C", "C", "C", "C", "C", "C", "C", "C", "C", "C", "C", "C", "C", "C", "C", "C", "C", "C", "C", "C", "C", "C", "C", "C", "C", "C", "C", "C", "C", "C", "C", "C", "C", "C", "C", "H", "H", "H", "H", "H", "H", "H", "H", "Pt", "Pt", "Pt", "Pt", "Sc", "Sc", "Sc", "Sc", "Sc", "Pt", "Pt", "Pt", "Pt", "Pt", "Sc", "Sc", "Sc", "Sc", "Sc", "Pt", "Pt", "Pt", "Pt", "Pt", "Sc", "Sc", "Sc", "Sc", "Sc", "Pt", "Pt", "Pt", "Pt", "Pt"], "cartesian_positions_angstrom": [[-2.446, 4.109, -13.742], [-1.43, 7.131, -13.75], [1.584, 6.113, -13.732], [0.551, 3.1, -13.73], [4.59, 5.121, -13.73], [0.594, 8.124, -12.314], [-3.441, 6.141, -12.316], [-1.469, 2.108, -12.274], [2.57, 4.084, -12.302], [1.238, 1.27, -9.845], [1.232, 8.824, -9.843], [1.229, 6.298, -9.845], [-1.229, 3.773, -9.843], [-1.235, 8.818, -9.839], [-1.236, 6.296, -9.849], [1.229, 3.777, -9.844], [-1.23, 1.27, -9.834], [-0.816, 6.301, -8.837], [-0.81, 3.782, -8.829], [0.806, 6.302, -8.833], [0.807, 8.817, -8.828], [0.811, 1.264, -8.828], [-0.812, 8.816, -8.825], [0.809, 3.782, -8.83], [-0.806, 1.263, -8.818], [1.172, 2.522, -8.024], [-3.866, 5.04, -8.023], [-1.171, 5.044, -8.022], [-1.173, 2.524, -8.021], [1.169, 5.043, -8.023], [3.865, 5.038, -8.019], [-1.17, 7.556, -8.02], [1.169, 7.558, -8.022], [-2.52, 5.042, -7.22], [-2.522, 2.525, -7.217], [-2.517, 7.558, -7.217], [2.518, 5.042, -7.218], [0.001, 5.038, -7.03], [-5.036, 5.038, -7.025], [-0.002, 2.519, -7.028], [0.001, 7.552, -7.029], [2.518, 3.782, -6.292], [2.518, 6.3, -6.29], [-2.52, 3.784, -6.292], [-2.52, 6.299, -6.288], [-0.001, 6.296, -6.18], [-0.001, 8.811, -6.183], [0.001, 3.78, -6.18], [-0.0, 1.262, -6.174], [-1.272, 6.296, -5.34], [1.274, 3.779, -5.34], [-1.272, 3.776, -5.342], [3.765, 3.784, -5.344], [-3.767, 3.782, -5.343], [1.271, 6.297, -5.341], [3.762, 6.299, -5.339], [-3.763, 6.298, -5.335], [-1.274, 7.558, -4.457], [-1.273, 5.035, -4.454], [3.762, 5.04, -4.452], [-3.762, 5.038, -4.452], [1.273, 2.522, -4.45], [1.274, 7.558, -4.456], [1.274, 5.037, -4.454], [-1.273, 2.52, -4.45], [0.0, 0.0, -3.561], [0.0, 2.518, -3.561], [-2.518, 2.518, -3.561], [-2.518, 5.036, -3.561], [2.518, 2.518, -3.561], [2.518, 5.036, -3.561], [0.0, 5.036, -3.561], [0.0, 7.553, -3.561], [0.0, 1.259, -2.67], [0.0, 3.777, -2.67], [-2.518, 3.777, -2.67], [-2.518, 6.294, -2.67], [2.518, 3.777, -2.67], [2.518, 6.294, -2.67], [0.0, 6.294, -2.67], [0.0, 8.812, -2.67], [-3.777, 3.777, -1.78], [1.259, 1.259, -1.78], [-1.259, 1.259, -1.78], [-1.259, 3.777, -1.78], [-1.259, 6.294, -1.78], [3.777, 3.777, -1.78], [1.259, 3.777, -1.78], [1.259, 6.294, -1.78], [-3.777, 5.036, -0.89], [1.259, 2.518, -0.89], [-1.259, 2.518, -0.89], [-1.259, 5.036, -0.89], [-1.259, 7.553, -0.89], [3.777, 5.036, -0.89], [1.259, 5.036, -0.89], [1.259, 7.553, -0.89], [-2.518, 2.518, 0.0], [-2.518, 5.036, 0.0], [0.0, 0.0, 0.0], [0.0, 2.518, 0.0], [0.0, 5.036, 0.0], [0.0, 7.553, 0.0], [2.518, 2.518, 0.0], [2.518, 5.036, 0.0], [-2.518, 3.777, 0.89], [-2.518, 6.294, 0.89], [0.0, 1.259, 0.89], [0.0, 3.777, 0.89], [0.0, 6.294, 0.89], [0.0, 8.812, 0.89], [2.518, 3.777, 0.89], [2.518, 6.294, 0.89], [-1.259, 1.259, 1.78], [-1.259, 3.777, 1.78], [-3.777, 3.777, 1.78], [1.259, 1.259, 1.78], [1.259, 3.777, 1.78], [1.259, 6.294, 1.78], [-1.259, 6.294, 1.78], [3.777, 3.777, 1.78], [-1.259, 2.518, 2.67], [-1.259, 5.036, 2.67], [-3.777, 5.036, 2.67], [1.259, 2.518, 2.67], [1.259, 5.036, 2.67], [1.259, 7.553, 2.67], [-1.259, 7.553, 2.67], [3.777, 5.036, 2.67], [0.0, 0.0, 3.561], [0.0, 2.518, 3.561], [-2.518, 2.518, 3.561], [-2.518, 5.036, 3.561], [2.518, 2.518, 3.561], [2.518, 5.036, 3.561], [0.0, 5.036, 3.561], [0.0, 7.553, 3.561], [2.516, 6.294, 4.444], [2.515, 3.777, 4.444], [-2.52, 3.778, 4.446], [-2.519, 6.294, 4.445], [0.002, 8.811, 4.451], [-0.004, 3.777, 4.452], [0.004, 6.294, 4.453], [-0.001, 1.26, 4.45], [1.275, 6.297, 5.342], [-1.275, 3.776, 5.342], [-3.763, 3.777, 5.342], [3.763, 3.78, 5.337], [-1.272, 6.295, 5.338], [1.27, 3.777, 5.34], [3.762, 6.294, 5.338], [-3.765, 6.296, 5.339], [1.274, 7.554, 6.228], [-1.274, 5.036, 6.231], [1.276, 5.038, 6.229], [-1.277, 2.516, 6.229], [3.761, 5.037, 6.23], [-3.762, 5.037, 6.228], [1.27, 2.517, 6.231], [-1.27, 7.556, 6.229], [0.002, 5.037, 7.069], [0.004, 7.552, 7.066], [5.035, 5.038, 7.067], [-0.004, 2.519, 7.068], [2.515, 7.551, 7.178], [-2.52, 5.036, 7.179], [2.519, 5.038, 7.18], [2.518, 2.521, 7.178], [-0.003, 6.296, 7.922], [0.002, 3.777, 7.923], [-0.001, 8.812, 7.916], [-0.001, 1.261, 7.919], [-2.517, 6.296, 8.104], [2.519, 6.294, 8.109], [2.522, 3.781, 8.107], [-2.519, 3.776, 8.104], [1.172, 6.292, 8.914], [-1.175, 6.296, 8.914], [-1.17, 8.814, 8.915], [1.178, 3.778, 8.914], [-1.17, 1.262, 8.917], [1.174, 1.266, 8.916], [-1.174, 3.777, 8.914], [1.172, 8.808, 8.912], [-0.811, 5.038, 9.715], [-4.225, 5.036, 9.712], [0.813, 5.034, 9.72], [0.804, 7.551, 9.713], [0.814, 2.525, 9.723], [4.225, 5.038, 9.721], [-0.804, 2.52, 9.722], [-0.815, 7.554, 9.719], [-1.236, 5.033, 10.725], [1.242, 5.031, 10.73], [-3.806, 5.035, 10.73], [-1.224, 2.514, 10.734], [-1.241, 7.559, 10.73], [1.234, 7.552, 10.723], [1.238, 2.522, 10.738], [3.8, 5.037, 10.738], [2.139, 2.178, 13.22], [0.152, 6.198, 13.183], [3.139, 5.21, 13.215], [-3.875, 4.225, 13.225], [-1.858, 5.213, 14.644], [1.138, 4.203, 14.649], [0.122, 1.182, 14.652], [-0.865, 8.217, 14.647], [2.142, 7.225, 14.639], [-3.918, 4.247, 16.452], [0.178, 6.274, 16.453], [-0.877, 3.193, 16.267], [3.13, 5.142, 16.464], [2.171, 2.155, 16.449], [-0.863, 8.218, 18.103], [-1.861, 5.212, 18.072], [2.152, 7.222, 18.075], [1.127, 4.204, 18.083], [0.127, 1.183, 18.072], [-3.886, 4.204, 19.778], [0.152, 6.206, 19.88], [-0.884, 3.197, 19.684], [3.146, 5.197, 19.798], [2.153, 2.18, 19.782], [-0.862, 8.215, 21.495], [-1.861, 5.197, 21.485], [2.15, 7.218, 21.495], [1.124, 4.186, 21.495], [0.129, 1.186, 21.465], [-3.863, 4.265, 23.103], [0.143, 6.206, 23.296], [-0.908, 3.124, 23.131], [3.182, 5.155, 23.102], [2.124, 2.213, 23.128]]}}], "notes_on_the_results": {"notes": ["at hole barriers under 0.59 eV the Fermi level is inside r²SCAN's own valence band, whose holes may hold the barrier up", "the search could add or remove atoms at the chemical potentials given, as if from a reservoir, and the interface energy includes what that gained; had the two crystals been their only source, with pure elements left over, the same cells would give 2.44 J/m², or less if those elements reacted in turn"]}, "run_times": ["structure search with the learned potential PET-MAD (235 atoms): 2,126 s on 16 vCPUs (AMD EPYC).", "r²SCAN relaxation in our DFT code (235 atoms): 258 s on 16 vCPUs (AMD EPYC).", "r²SCAN single point in our DFT code (235 atoms): 474 s on 16 vCPUs (AMD EPYC)."]}